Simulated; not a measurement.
{"formula": "PdAgAu2", "space_group": "P4/mmm", "property": "surface energy and work function", "of": {"face": "(1 0 0)", "terminations": ["PdAu, with AgAu at 2.03 Å beneath it as cut", "AgAu, with PdAu at 2.03 Å beneath it as cut"]}, "method": {"name": "r²SCAN on a slab", "program": "dft", "known_error": "In our r²SCAN tests, work functions were 0.2 eV too low on average and up to 0.7 (37 faces of 16 crystals), and five elements' mean surface energies within 21% of measurement; compounds' are untested."}, "notes": ["The surface stress is rough: in our test on one face of a metal, it went from 0.8 to 1.9 N/m with the mesh and the thickness.", "The cut breaks 12.1 Ag–Au (2.87 Å), 12.1 Au–Au (2.87 Å), 12.1 Pd–Ag (2.87 Å) and 12.1 Pd–Au (2.87 Å) bonds per nm², for the two new faces together.", "The slab's two sides differ, so its energy and stress are their means, and any pair of numbers is in the order of the terminations.", "The slab is bare and stoichiometric. A learned potential (PET-OMat) chose its cut and starting positions, from which r²SCAN relaxed it, with its middle held. A reconstruction may have been missed, and no other thickness was tried.", "The values leave out spin–orbit coupling."], "caution": "The crystal's structure or ground state is in some doubt; see the notes after the results.", "values": {"mean_surface_energy_J_per_m2": 1.26, "work_function_eV": [5.22, 4.73], "mean_tensile_surface_stress_averaged_over_directions_N_per_m": 1.9, "outer_atoms_move_out_from_slab_middle_A": [{"Pd": -0.06, "Au": 0.0}, {"Ag": 0.03, "Au": -0.07}]}, "structure": {"cell": {"a": 4.058, "c": 4.064}, "sites": [["Pd", "1a", 0, 0, 0], ["Ag", "1c", 0.5, 0.5, 0], ["Au", "2e", 0, 0.5, 0.5]], "relaxed_in": "r²SCAN", "starting_structure": "a calculated one from the Alexandria database", "slab": {"atoms": 16, "thickness_A": 16.2, "surface_cell": {"a": 4.06, "b": 4.06, "gamma": 90.0}}}, "ground_state": {"method": "r²SCAN", "program": "dft", "energy_above_hull_meV_per_atom": 0, "magnetic_order": "none"}, "notes_on_the_results": {"notes": ["The remaining notes are on the crystal's structure and ground state.", "Learned potentials relaxed some other structures of this formula and put them higher, and DFT didn't calculate them, so one may still be lower."]}, "run_times": {"this_property": ["The learned potential PET-OMat, first guess at the structure, which DFT may not use (4 atoms): 11 s on 4 vCPUs (AMD EPYC).", "The learned potential PET-OMat, screening and relaxations of candidate slabs, 3 runs (at most 112 atoms): from 28 s (1 face) to 1.7 min (13 faces) on 16 vCPUs (AMD EPYC), summing to 2.7 min.", "r²SCAN relaxation in a fixed cell, 3 runs (cell with vacuum): from 14 s (16 atoms, 81 k-points, 3 steps) to 38 s (28 atoms, 49 k-points, 4 steps) on 16 vCPUs, summing to 77 s.", "r²SCAN single point, 2 runs (cell with vacuum): 27 s (16 atoms, 196 k-points) and 56 s (28 atoms, 100 k-points) on 16 vCPUs.", "r²SCAN single point, 4 runs: from 14 s (4 atoms, 3,136 k-points) to 99 s (16 atoms, 196 k-points, cell with vacuum) on 4 vCPUs, summing to 3.4 min.", "Together these used 1.7 vCPU-hours.", "These runs were for 3 cuts of its faces together."]}}